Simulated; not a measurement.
{"formula": "ZnIn2SnAs4", "space_group": "I-42m", "property": "second-order optical susceptibility", "method": {"name": "r²SCAN perturbation theory to third order, for the electrons at low frequency with the ions held, on the structure from r²SCAN+rVV10", "program": "The DFT code, with our own scripts for the figures over directions", "known_error": "The error of these figures isn't known, since our tests against measurement counted no such run."}, "notes": ["The response has local fields but no excitons, and keeps r²SCAN's own gap, which is about 0.2 eV on its k-mesh, though a mesh can miss the band edges.", "A direction in square brackets is a lattice vector's.", "If spin–orbit coupling, which this response leaves out, makes the real gap narrower than r²SCAN's is without it, the electrons' response is probably larger, and if it closes or inverts the gap these values don't hold.", "The remaining notes are on the crystal's structure and ground state.", "The ground state's two gaps alone don't show whether spin–orbit coupling has inverted the bands.", "With spin–orbit coupling a gap in r²SCAN+rVV10 is usually too narrow, unless the bands are inverted, so it needn't be nearer the real one than the gap without."], "caution": "Some of these results are doubtful; see the notes after them.", "values": {"powder_d_pm_per_V": null, "largest_d_with_pump_and_harmonic_polarised_alike_pm_per_V": null}, "structure": {"cell": {"a": 5.958, "c": 11.958}, "sites": [["Zn", "2a", 0, 0, 0], ["In", "4d", 0, 0.5, 0.25], ["Sn", "2b", 0, 0, 0.5], ["As", "8i", 0.2389, 0.2389, 0.1193]], "relaxed_in": "r²SCAN+rVV10", "starting_structure": "a calculated one from the Materials Project"}, "ground_state": {"method": "r²SCAN+rVV10", "program": "dft", "energy_above_hull_meV_per_atom": 6, "magnetic_order": "none"}, "notes_on_the_results": {"notes": ["This run failed a check, so its figures are only in these notes, as calculated, and aren't given as values. In r²SCAN+rVV10 the gap is only 0.21 eV, which is too small for us to rely on a response of third order. In r²SCAN+rVV10 the least direct gap is only 0.21 eV, which is too small for us to rely on a response of third order.", "d = χ⁽²⁾/2 in pm/V, with x, y and z along a, b and c: d₁₄ = +342, and symmetry gives the rest.", "Kurtz and Perry's root mean square over orientations, as for a powder, is 289 pm/V. With the pump and its harmonic polarised alike, d reaches 395 pm/V, along [221].", "The electrons' refractive index at low frequency is 3.724 for light polarised across c and 3.694 along it. Miller's ratio, the powder's d over the cube of the mean susceptibility of 12.8, is 0.138 pm/V.", "The k-points, the basis and the real-space grids leave an error of up to about 11% of the largest entry of χ⁽²⁾. That is the program's own bound, whose part from the k-points was 2 to 25 times the true error in our tests.", "The remaining notes are on the crystal's structure and ground state.", "In r²SCAN+rVV10, a gap as narrow as this crystal's is often half the real one, or less."]}, "run_times": {"this_property": ["r²SCAN DFPT Raman tensors and χ⁽²⁾ with their ground state (8 atoms, 4×4×4 k-mesh, 2,016-point non-uniform k-mesh for the field's response in a reduced basis): 88 min on 32 vCPUs (AMD EPYC)."]}}